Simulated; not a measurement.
{"formula": "CrPSe", "space_group": "P2_13", "property": "relaxed structure and formation energy", "method": {"name": "r²SCAN", "program": "dft", "known_error": "On compounds other than oxides and halides in our tests, it missed measured formation enthalpies by 0.06 eV per atom and volumes by 1.6% on average. Its competing phases and elements may have used any of our builds. Put on one zero, their energies agreed within 0.13 meV per atom in nine of ten, but about one magnetic run in fifty ended in another state."}, "notes": ["A learned potential took the relaxation's first steps, and DFT finished it. No distortion of lower symmetry was looked for, except any that an order of spins or orbitals brings, so the crystal may be unstable against one.", "The hull is built from a list of measured and predicted phases of these elements, in the same method. Most of those were relaxed by a learned potential and then loosely by DFT, which in a few left the potential's cell as it was.", "In our tests the cohesive energies of 22 transition metals missed by 0.4 eV per atom on average, and a compound carries its elements' errors in proportion.", "Our list of phases has no other structure of this formula, so none was compared.", "r²SCAN can choose the wrong magnetic order, or give one to a crystal that really has none."], "caution": "Some of these results are doubtful; see the notes after them.", "structure": {"cell": {"a": 5.988}, "sites": [["Cr", "4a", 0.0115, 0.0115, 0.0115], ["P", "4a", 0.6106, 0.6106, 0.6106], ["Se", "4a", 0.3888, 0.3888, 0.3888]], "relaxed_in": "r²SCAN", "before_relaxation": {"source": "a calculated one from the Alexandria database", "space_group": "P2_13", "cell": {"a": 5.979}, "sites": [["Cr", "4a", 0.0124, 0.0124, 0.0124], ["P", "4a", 0.6117, 0.6117, 0.6117], ["Se", "4a", 0.3871, 0.3871, 0.3871]]}}, "values": {"formation_energy_eV_per_atom": -0.55, "energy_above_hull_meV_per_atom": 73, "cohesive_energy_eV_per_atom": 3.68, "band_gap_eV": 1.37, "gap_is_direct": false, "least_direct_gap_eV": 1.62, "density_g_per_cm3": 5.01, "volume_Å3_per_atom": 17.89, "magnetic_order": "ferromagnetic", "kind_of_order_is_decided_in_this_method": true, "net_moment_μB_per_formula_unit": 3.0, "dimensions_of_bonding": 3, "is_polar": false, "nearest_neighbours_Å": {"P–Se": 2.3, "Cr–P": 2.45}, "neighbours": {"Cr": "3 P at 2.45 Å and 3 Se at 2.58 Å [CrP₃Se₃ octahedron, angles 86 to 97°]", "P": "1 Se at 2.30 Å and 3 Cr at 2.45 Å", "Se": "1 P at 2.30 Å and 3 Cr at 2.58 Å"}, "lowest_mixture_of_other_formulas": [{"formula": "Cr2Se3", "space_group": "R-3", "share_of_atoms": 0.556, "formation_energy_eV_per_atom": -0.834, "structure_is_from": "the Materials Project"}, {"formula": "CrP4", "space_group": "Cc", "share_of_atoms": 0.37, "formation_energy_eV_per_atom": -0.318, "structure_is_by_analogy": true}, {"formula": "CrP", "space_group": "Pnma", "share_of_atoms": 0.074, "formation_energy_eV_per_atom": -0.571, "structure_is_from": "the Materials Project"}], "energy_above_that_mixture_meV_per_atom": 73}, "notes_on_the_results": {"notes": ["Through its 3 Se, Cr shares corners with 6 Cr (Cr–Se–Cr 114°). That count leaves out P.", "The formation energy is relative to antiferromagnetic bcc Cr, black P (measured enthalpies usually start from red P or else from white P, which lies higher) and trigonal Se.", "The band gap is indirect, from a point near k = (0.4, 0.4, 0) to a point near k = (0.47, 0.47, 0.47). Both edges of the gap belong to the majority spin. The least direct gap within one spin lies at a point near k = (0.4, 0, 0.33). Here k is in the reciprocal axes of the conventional cell.", "Without a U, the gap in r²SCAN of a compound with moments on an open d shell can be several times too narrow."]}, "run_times": {"relaxation_and_ground_state": ["The learned potential PET-OMat, first guess at the structure, which DFT may not use (12 atoms): 11 s on 4 vCPUs (AMD EPYC).", "r²SCAN single point, 7 runs: from 8 s (12 atoms, 4×4×4 k-mesh, spin-polarised, light settings) to 36 s (12 atoms, 250 k-points, spin-polarised) on 4 vCPUs, summing to 2.0 min.", "r²SCAN single point, 6 runs (spin-polarised): from 8 s (24 atoms, 32 k-points, light settings) to 16 s (24 atoms, 98 k-points) on 16 vCPUs, summing to 76 s.", "r²SCAN relaxation (12 atoms, 54 k-points, spin-polarised, 5 steps): 26 s on 4 vCPUs (Intel Xeon).", "r²SCAN relaxation (24 atoms, 4×4×4 k-mesh, spin-polarised, 4 steps): 27 s on 16 vCPUs (Intel Xeon).", "r²SCAN single point with band energies, 2 runs (12 atoms, 250 k-points, spin-polarised): 8 s (bands at 20 k-points) and 10 s (bands at 32 k-points) on 16 vCPUs (AMD EPYC).", "r²SCAN single point with band energies, 3 runs (12 atoms, 250 k-points, spin-polarised): from 26 s (bands at 4 k-points) to 37 s (bands at 15 k-points) on 4 vCPUs (Intel Xeon), summing to 91 s.", "Together these used 49 vCPU-minutes."]}}